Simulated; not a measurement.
{"material": "amorphous SiO₂/largely crystalline HfO₂ with an oxide layer of 50% Ba and 50% W", "family": "dipole layers between amorphous silica and largely crystalline hafnia", "design": {"dopant": "Ba", "codopant": "W", "share": 50}, "added_cations_1e14_per_cm2": {"Ba": 3.63, "W": 3.63}, "method": "Learned potentials made this structure. NEP89 quenched the two films, and PET-MAD relaxed them, and then, with every mass set to 25 u, melted the middle of the stack at 5000 K, held it at 3200 K for 4.5 ps, cooled it to 1400 K in 9 ps and then to 100 K, and relaxed it. r²SCAN at 500 eV (PAW, Γ point, dipole correction) then relaxed it for up to 12 steps, towards 0.12 eV/Å. Atoms tagged 0 stayed where the potentials put them, and those tagged 2 moved as one body. The undoped stacks' and crystalline oxides' values were calculated beforehand in the DFT code, with the same PAW files. A threshold shift is the vacuum step of a blank, which is the same stack with a layer of HfO₂, less this stack's.", "check_against_measurements": "This method missed its check: for six elements, differences between mean shifts were 0.32 V off, where 0.25 was allowed and predicting no change gives 0.44. That supports a large change's direction, and not its size. The other quantities are unchecked. No measured shift was compared for Ba. No measured shift was compared for W.", "limits": "There is no silicon channel, gate metal or fixed charge, and the layer was put at the interface by hand. The potentials have no explicit long-range electrostatics. PET-MAD's energies favour large dipoles more than r²SCAN's do, so it probably exaggerates differences between layers. The slab's free faces can set its gap. The melt's height is fixed by an assumed volume for each oxide, which the added thickness mostly repeats.", "note": "This is one small glass. Its step scatters from glass to glass by 0.6 to 1.2 V, depending on the layer, so only the mean of many is a prediction. A state's shares are as the DFT code divides it among the atoms, and another division would give other shares.", "zero_of_the_shifts": "The blank only adds HfO₂ to HfO₂, which should shift nothing, yet its vacuum step lies 0.26 ± 0.05 V from that of the stack with no layer, for an unknown cause. So the zero of these shifts is unsure by about that much, and those from the blank were mostly more negative than the measured ones.", "threshold_shift_of_all_cells_V": {"mean": -0.804, "standard_error": 0.086, "cells": 128, "mean_from_the_stack_with_no_layer": -0.54}, "r2SCAN": {"vacuum_step_hafnia_less_silica_eV": -2.169, "slab_gap_eV": 1.741, "highest_filled_state_shares": {"O": 0.91, "Si": 0.05, "Hf": 0.0, "Ba": 0.04, "W": 0.0}, "lowest_empty_state_shares": {"O": 0.38, "Si": 0.0, "Hf": 0.06, "Ba": 0.0, "W": 0.56}, "threshold_shift_V": 0.649, "largest_force_left_eV_per_angstrom": 0.049, "dopants": {"Ba": {"effective_coordination_number": 5.09, "oxygen_bond_angstrom": 2.648, "share_of_its_oxygens_on_Si": 0.44, "share_of_its_oxygens_on_Hf": 0.33}, "W": {"effective_coordination_number": 4.73, "oxygen_bond_angstrom": 1.854, "share_of_its_oxygens_on_Si": 0.0, "share_of_its_oxygens_on_Hf": 0.65}}, "Si_O_Si_bridges": 46, "oxygens_on_one_Si": 4, "O_O_bonds": 0}, "structure_from_the_learned_potentials": {"cell_angstrom": [10.5, 10.5, 30.0], "elements": "O Si O Si O O O Si O O Si Si O O Si Si O Si O Si O O O O O O Si O O Si Si O Si O O O O O O O O O Si O Si Si Si Si O O O O O O O O Si Si O O O O Si Si O O Si O O O O Si O O Hf O Hf O O O O O O O Hf Hf O Hf O O O O O O O O O O O Hf O Hf O O O Hf Hf O Hf O Hf O O O O Hf O O O O O Hf Hf Hf O Hf O Hf O O O O O Hf Hf O Hf Hf Hf O Hf O Hf O O O Ba O O Ba O O Ba O O O W O W W O O O O O W Ba O", "tags": "100110101110011100010110001110011100100000011001011110001000101100111110121121111111111222122111222222212111222122212121222111112221211222211122111111111111111111111111", "positions_angstrom": [[0.618, 8.339, 12.577], [8.084, 5.656, 6.465], [2.458, 1.23, 7.662], [0.821, 1.451, 11.754], [3.762, 5.958, 9.797], [4.621, 7.228, 5.37], [2.547, 2.944, 9.716], [8.967, 0.831, 7.05], [3.399, 4.429, 11.818], [6.83, 9.418, 10.88], [3.188, 2.966, 11.201], [7.81, 8.662, 6.667], [7.625, 8.585, 8.3], [8.229, 6.604, 10.395], [2.722, 5.764, 11.108], [6.429, 8.923, 9.368], [8.011, 5.58, 8.094], [2.859, 3.557, 5.632], [8.404, 7.239, 6.138], [2.152, 8.169, 12.055], [5.014, 1.647, 7.108], [2.882, 6.74, 12.491], [10.492, 2.8, 11.701], [6.356, 9.006, 6.035], [0.539, 3.223, 7.83], [4.599, 8.04, 7.834], [6.166, 3.084, 10.895], [9.439, 4.364, 9.998], [5.871, 7.399, 9.766], [5.016, 5.669, 5.784], [3.93, 6.607, 8.26], [8.554, 8.94, 12.863], [1.225, 7.408, 9.03], [1.251, 5.079, 10.854], [9.648, 1.973, 6.101], [4.716, 5.544, 7.362], [1.026, 0.749, 10.301], [10.43, 6.488, 8.818], [6.643, 5.344, 5.7], [5.637, 10.237, 8.623], [2.336, 6.854, 8.018], [2.965, 3.714, 7.244], [6.07, 1.26, 8.255], [7.067, 2.68, 12.112], [6.667, 6.35, 10.758], [10.417, 3.417, 6.311], [4.815, 8.59, 6.304], [9.956, 9.407, 12.232], [9.85, 0.458, 8.344], [9.662, 9.528, 10.633], [6.587, 7.07, 12.25], [2.341, 1.936, 12.178], [1.913, 7.434, 10.527], [3.967, 4.629, 5.037], [7.546, 1.38, 7.608], [0.984, 8.976, 8.909], [7.007, 8.713, 12.375], [3.644, 0.997, 6.519], [3.87, 9.921, 6.089], [9.304, 4.615, 6.08], [4.682, 2.391, 11.285], [1.226, 3.705, 5.329], [9.064, 5.753, 9.305], [10.347, 4.4, 11.38], [8.76, 9.914, 6.262], [3.258, 1.998, 5.273], [0.114, 10.186, 9.5], [6.033, 9.264, 13.491], [6.234, 2.39, 9.411], [9.705, 5.144, 12.593], [0.055, 0.375, 12.725], [2.073, 2.758, 8.196], [4.934, 10.393, 21.125], [3.229, 9.113, 23.141], [8.64, 3.763, 19.552], [8.376, 2.448, 21.133], [1.477, 7.999, 23.426], [1.551, 10.443, 20.758], [2.491, 1.461, 16.268], [10.019, 10.216, 19.216], [8.499, 7.726, 21.346], [5.156, 4.317, 17.833], [10.336, 2.427, 19.386], [5.049, 7.619, 21.133], [3.309, 1.025, 20.807], [5.031, 8.676, 19.331], [3.229, 4.892, 19.341], [10.228, 0.086, 24.529], [8.476, 4.183, 24.955], [4.975, 4.183, 24.963], [3.315, 2.486, 19.341], [8.479, 1.377, 24.904], [1.479, 9.437, 24.953], [4.903, 5.112, 20.971], [6.517, 2.518, 15.696], [3.049, 7.744, 19.373], [10.226, 9.113, 23.14], [8.476, 9.435, 24.955], [4.976, 6.626, 24.906], [3.228, 5.333, 24.531], [10.224, 1.336, 22.944], [3.229, 0.082, 24.532], [1.474, 6.627, 24.898], [3.619, 10.223, 18.944], [1.473, 1.379, 24.902], [10.191, 1.044, 20.819], [1.523, 3.714, 19.626], [6.71, 4.508, 19.643], [6.727, 0.084, 24.531], [3.23, 3.863, 23.14], [8.475, 2.748, 23.429], [5.18, 7.55, 17.695], [6.723, 3.864, 23.142], [3.229, 1.336, 22.949], [4.978, 9.434, 24.958], [3.156, 6.382, 20.838], [6.722, 6.587, 22.949], [0.435, 6.396, 16.463], [6.724, 9.115, 23.139], [8.409, 10.43, 21.134], [10.227, 6.585, 22.945], [8.476, 7.999, 23.429], [6.726, 5.332, 24.533], [10.281, 6.38, 20.855], [5.941, 2.079, 19.084], [8.469, 8.952, 19.733], [10.337, 4.973, 19.244], [1.364, 8.954, 19.392], [1.48, 4.185, 24.955], [3.228, 6.586, 22.948], [4.98, 1.377, 24.908], [6.449, 5.986, 15.653], [8.478, 6.624, 24.899], [6.596, 0.978, 20.797], [6.799, 6.164, 20.928], [10.228, 3.861, 23.14], [4.977, 7.996, 23.43], [1.479, 2.747, 23.428], [10.228, 5.333, 24.528], [1.158, 3.813, 17.554], [6.442, 5.951, 17.522], [5.03, 0.708, 17.033], [4.976, 2.746, 23.432], [6.726, 1.338, 22.948], [1.43, 7.733, 21.305], [9.75, 3.912, 15.711], [10.327, 1.344, 16.816], [1.535, 2.426, 21.291], [3.583, 9.489, 15.61], [7.818, 4.389, 13.899], [8.601, 5.203, 21.093], [1.473, 5.188, 21.088], [4.616, 7.345, 14.523], [7.803, 0.29, 16.702], [3.084, 9.392, 12.326], [1.607, 9.746, 17.521], [6.72, 1.586, 17.152], [6.715, 9.942, 19.284], [4.82, 3.762, 19.544], [3.237, 0.048, 16.965], [6.223, 4.783, 10.743], [10.209, 7.727, 19.324], [4.995, 2.531, 21.256], [7.082, 7.29, 19.279], [8.11, 2.581, 17.962], [10.25, 4.946, 17.057], [4.562, 0.732, 13.447], [8.458, 5.294, 17.709]]}, "structure_after_r2SCAN": {"cell_angstrom": [10.5, 10.5, 30.0], "elements": "O Si O Si O O O Si O O Si Si O O Si Si O Si O Si O O O O O O Si O O Si Si O Si O O O O O O O O O Si O Si Si Si Si O O O O O O O O Si Si O O O O Si Si O O Si O O O O Si O O Hf O Hf O O O O O O O Hf Hf O Hf O O O O O O O O O O O Hf O Hf O O O Hf Hf O Hf O Hf O O O O Hf O O O O O Hf Hf Hf O Hf O Hf O O O O O Hf Hf O Hf Hf Hf O Hf O Hf O O O Ba O O Ba O O Ba O O O W O W W O O O O O W Ba O", "tags": "100110101110011100010110001110011100100000011001011110001000101100111110121121111111111222122111222222212111222122212121222111112221211222211122111111111111111111111111", "positions_angstrom": [[0.607, 8.327, 12.614], [8.084, 5.656, 6.465], [2.458, 1.23, 7.662], [0.808, 1.467, 11.756], [3.759, 5.969, 9.801], [4.621, 7.228, 5.37], [2.568, 2.95, 9.716], [8.967, 0.831, 7.05], [3.425, 4.456, 11.826], [6.83, 9.413, 10.876], [3.199, 2.991, 11.205], [7.81, 8.662, 6.667], [7.625, 8.585, 8.3], [8.262, 6.59, 10.386], [2.713, 5.773, 11.102], [6.424, 8.915, 9.362], [8.011, 5.58, 8.094], [2.859, 3.557, 5.632], [8.404, 7.239, 6.138], [2.121, 8.17, 12.016], [5.014, 1.647, 7.108], [2.893, 6.775, 12.471], [10.434, 2.794, 11.756], [6.356, 9.006, 6.035], [0.539, 3.223, 7.83], [4.599, 8.04, 7.834], [6.172, 3.064, 10.858], [9.464, 4.343, 9.973], [5.893, 7.376, 9.76], [5.016, 5.669, 5.784], [3.93, 6.607, 8.26], [8.551, 8.989, 12.88], [1.216, 7.41, 9.012], [1.26, 5.028, 10.902], [9.648, 1.973, 6.101], [4.716, 5.544, 7.362], [0.998, 0.784, 10.298], [10.43, 6.488, 8.818], [6.643, 5.344, 5.7], [5.637, 10.237, 8.623], [2.336, 6.854, 8.018], [2.965, 3.714, 7.244], [6.07, 1.26, 8.255], [7.154, 2.531, 11.951], [6.706, 6.331, 10.747], [10.417, 3.417, 6.311], [4.815, 8.59, 6.304], [9.961, 9.403, 12.225], [9.85, 0.458, 8.344], [9.682, 9.514, 10.634], [6.638, 7.067, 12.223], [2.318, 1.979, 12.175], [1.848, 7.383, 10.529], [3.967, 4.629, 5.037], [7.546, 1.38, 7.608], [0.984, 8.976, 8.909], [7.016, 8.709, 12.364], [3.644, 0.997, 6.519], [3.87, 9.921, 6.089], [9.304, 4.615, 6.08], [4.694, 2.411, 11.333], [1.226, 3.705, 5.329], [9.077, 5.737, 9.292], [10.33, 4.395, 11.377], [8.76, 9.914, 6.262], [3.258, 1.998, 5.273], [0.118, 10.192, 9.495], [6.003, 9.179, 13.481], [6.158, 2.431, 9.362], [9.642, 5.14, 12.566], [0.066, 0.369, 12.737], [2.073, 2.758, 8.196], [4.948, 9.629, 20.795], [3.265, 8.339, 22.83], [8.672, 2.948, 19.204], [8.432, 1.653, 20.833], [1.512, 7.225, 23.115], [1.54, 9.69, 20.531], [2.48, 0.753, 16.097], [10.054, 9.451, 18.916], [8.524, 6.945, 21.039], [5.216, 3.579, 17.567], [10.412, 1.669, 19.03], [5.107, 6.865, 20.79], [3.308, 0.281, 20.508], [4.97, 7.998, 19.051], [3.289, 4.141, 19.061], [10.263, -0.688, 24.218], [8.512, 3.41, 24.644], [5.011, 3.409, 24.652], [3.33, 1.738, 19.046], [8.514, 0.604, 24.593], [1.515, 8.664, 24.642], [4.95, 4.351, 20.69], [6.449, 1.621, 15.594], [3.063, 6.966, 19.07], [10.262, 8.34, 22.829], [8.512, 8.662, 24.644], [5.012, 5.852, 24.594], [3.264, 4.559, 24.22], [10.26, 0.562, 22.634], [3.265, -0.691, 24.221], [1.51, 5.854, 24.587], [3.449, 9.445, 18.722], [1.509, 0.605, 24.591], [10.204, 0.294, 20.496], [1.567, 2.973, 19.31], [6.75, 3.647, 19.422], [6.763, -0.69, 24.22], [3.265, 3.09, 22.829], [8.511, 1.974, 23.118], [5.245, 6.832, 17.472], [6.759, 3.091, 22.831], [3.264, 0.563, 22.638], [5.013, 8.661, 24.648], [3.202, 5.617, 20.532], [6.757, 5.813, 22.638], [0.157, 5.547, 15.963], [6.76, 8.341, 22.828], [8.439, 9.639, 20.824], [10.262, 5.812, 22.634], [8.511, 7.225, 23.118], [6.761, 4.559, 24.222], [10.306, 5.602, 20.535], [5.867, 1.242, 18.794], [8.507, 8.166, 19.413], [10.348, 4.208, 18.905], [1.405, 8.218, 19.146], [1.516, 3.412, 24.644], [3.264, 5.813, 22.637], [5.016, 0.604, 24.596], [6.59, 5.365, 15.418], [8.514, 5.851, 24.588], [6.626, 0.205, 20.5], [6.872, 5.369, 20.618], [10.264, 3.088, 22.829], [5.013, 7.223, 23.119], [1.514, 1.974, 23.117], [10.264, 4.56, 24.217], [1.393, 3.282, 17.258], [6.503, 5.212, 17.26], [5.013, -0.363, 16.857], [5.012, 1.973, 23.121], [6.761, 0.565, 22.636], [1.465, 6.972, 21.002], [9.882, 2.852, 15.549], [10.209, 0.327, 16.422], [1.561, 1.674, 20.984], [3.379, 8.831, 15.202], [8.078, 3.817, 13.833], [8.662, 4.395, 20.782], [1.501, 4.435, 20.765], [4.882, 6.928, 14.311], [7.756, -0.69, 16.41], [2.985, 9.46, 12.094], [1.561, 8.906, 17.2], [6.688, 0.589, 16.968], [6.738, 9.158, 18.984], [4.854, 3.006, 19.253], [3.151, -0.745, 16.667], [6.244, 4.766, 10.778], [10.258, 6.959, 19.026], [5.024, 1.759, 20.973], [7.278, 6.411, 18.929], [8.111, 1.493, 17.826], [10.307, 4.082, 16.764], [4.455, 0.58, 13.362], [8.442, 4.239, 17.397]]}, "run_times": ["melt and quench of 2 cells with the learned potential PET-MAD, 64 runs (168 atoms): 2,217 to 6,016 s each on 4 vCPUs (AMD EPYC, Intel Xeon).", "r²SCAN relaxation, 128 runs (168 atoms): 144 to 1,282 s each on 16 vCPUs (AMD EPYC, Intel Xeon).", "HSE06 single point, 4 runs (168 atoms): 447 to 1,241 s each on 16 vCPUs (AMD EPYC, Intel Xeon)."]}